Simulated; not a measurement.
{"formula": "NaNbO3", "space_group": "Pmn2_1", "property": "elastic stiffness", "method": {"name": "r²SCAN, from the stresses under small strains with the atoms relaxed, at 0 K", "program": "dft", "known_error": "In our tests of r²SCAN on semiconductors and insulators without moments, the bulk modulus was typically 6% from the measured one (167 crystals), and the shear modulus 4%, mostly too high (57)."}, "notes": ["The remaining notes are on the crystal's structure and ground state.", "The gap in r²SCAN is typically 20 to 30% too narrow, by our tests."], "caution": "Some of these results are doubtful; see the notes after them.", "values": {"bulk_modulus_GPa": null, "shear_modulus_GPa": null, "young_modulus_GPa": null, "poisson_ratio": null, "elastically_stable": null, "elastic_constants_GPa": null, "density_g_per_cm3": 4.6}, "measured": ["Measured on NaNbO3 (orthorhombic, Pbcm): density 4.55 g/cm³.", "Measured on NaNbO3 (perovskite type): density 4.556 g/cm³ (X-ray cell volume)."], "structure": {"cell": {"a": 7.755, "b": 5.549, "c": 5.504}, "sites": [["Na", "2a", 0, 0.2131, 0], ["Na", "2a", 0, 0.7334, 0.4925], ["Nb", "4b", 0.2462, 0.7443, 0.0042], ["O", "2a", 0, 0.2628, 0.5398], ["O", "2a", 0, 0.7667, 0.9089], ["O", "4b", 0.2154, 0.959, 0.2661], ["O", "4b", 0.2165, 0.457, 0.1826]], "relaxed_in": "r²SCAN", "starting_structure": "a calculated one from the Materials Project"}, "ground_state": {"method": "r²SCAN", "program": "dft", "energy_above_hull_meV_per_atom": 0, "magnetic_order": "none"}, "notes_on_the_results": {"notes": ["Two cells with opposite strains lie on average 0.07 meV per atom lower than they would if their stress were linear in the strain, so the stresses give no reliable elastic constants. That happens where the structure is a shallow saddle at 0 K, so that a small strain of either sign tips its atoms off their places.", "A linear fit to the stresses all the same gives, in GPa, C₁₁ = 271, C₁₂ = 84.1, C₁₃ = 35.0, C₂₂ = 213, C₂₃ = 40.6, C₃₃ = 167, C₄₄ = 18.1, C₅₅ = 77.0, C₆₆ = 84.8 (atoms relaxed under strains of about 1%, x along a and y in the plane of a and b). Hill's mean of those gives a bulk modulus of 104 GPa and a shear modulus of 58.0 GPa. These numbers may be far off, and don't count as results."]}, "run_times": {"this_property": ["r²SCAN relaxation in a fixed cell for the elastic constants, 7 runs (20 atoms, 72 k-points): from 14 s (2 steps) to 30 s (9 steps) on 16 vCPUs (AMD EPYC), summing to 2.6 min."]}}